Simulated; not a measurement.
{"formula": "BaCu2F8", "space_group": "I422", "property": "spin–orbit splittings at the band edges", "method": {"name": "r²SCAN with spin–orbit coupling", "program": "dft", "known_error": "In our tests on 11 semiconductors with no atom heavier than tellurium, r²SCAN's split-off energies were typically 5% under the measured ones (in Carrier and Wei, arXiv:cond-mat/0403409), while its gaps are usually too narrow, and its spin splittings have had only one test against measurement (Sakano et al., arXiv:1205.3005)."}, "notes": ["The bands, and so the gap, were made self-consistent with spin–orbit coupling, with no atom moved.", "Coordinates of k are in the reciprocal axes of the conventional cell.", "The remaining notes are on the crystal's structure and ground state.", "In our tests on oxides and fluorides of Cu or Ag that is beyond divalent, the gap in r²SCAN was typically 45 to 65% narrower than HSE06's, which may itself be too wide."], "structure": {"cell": {"a": 5.521, "c": 11.716}, "sites": [["Ba", "2a", 0, 0, 0], ["Cu", "4d", 0, 0.5, 0.25], ["F", "16k", 0.1582, 0.3388, 0.855]], "relaxed_in": "r²SCAN", "starting_structure": "a calculated one, made by putting other elements into a structure from the Materials Project or the Crystallography Open Database and relaxing it with the learned potential PET-OMat"}, "values": {"r²SCAN_gap_without_the_coupling_eV": 1.95, "r²SCAN_gap_with_the_coupling_eV": 1.94, "valence_top_at": "zone-boundary point k = (0, 0, 1)", "conduction_bottom_at": "zone-boundary point k = (0.5, 0.5, 0)", "valence_spin_splitting_meV": 0, "valence_spin_splitting_coefficient_α_eV_Å": "under 0.05", "conduction_spin_splitting_meV": 0, "conduction_spin_splitting_coefficient_α_eV_Å": "under 0.05"}, "ground_state": {"method": "r²SCAN", "program": "dft", "energy_above_hull_meV_per_atom": 90, "magnetic_order": "none"}, "notes_on_the_results": {"notes": ["Without the coupling, neither edge is a threefold level that lies clear of the other bands, so no split-off energy is given.", "Spins at the valence edge: the band's two branches lie within 1 meV of each other. Near the zone-boundary point k = (0, 0, 1) they have no splitting that is linear in k, or one with a coefficient under 0.05 eV Å.", "Spins at the conduction edge: the band's two branches lie within 1 meV of each other. Near the zone-boundary point k = (0.5, 0.5, 0) they have no splitting that is linear in k, or one with a coefficient under 0.05 eV Å.", "The remaining notes are on the crystal's structure and ground state.", "Another structure of this formula, one built by analogy with a form of BaAu₂F₈, in space group I-4, lies 27 meV per atom below the crystal."]}, "run_times": {"this_property": ["r²SCAN+SOC single point with band energies (11 atoms, 75 k-points, with a search for the band edges over many further k-points): 27 s on 16 vCPUs (AMD EPYC)."]}}